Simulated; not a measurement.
{"formula": "PtP2S6", "space_group": "C2", "property": "point defect", "of": {"defect": "O on S's site", "site": ["S", "4c", 0.2398, -0.0002, 0.7568]}, "method": {"name": "HSE06 supercell at one k-point, with the atoms held where r²SCAN+rVV10 left them after a search in PBEsol, and corrected for its size", "program": "VASP 6.6.1, with our DFT code for the band gap and the permittivities, and pydefect 0.10.1 for the correction"}, "notes": ["Charges from +2 to −2 were calculated, in a supercell of 54 atoms whose images lie 10.0 Å apart. There, at one mean-value k-point, away from Γ, VASP relaxed 18 defect structures with PBEsol, and then, with r²SCAN+rVV10, the best at each charge that the defect held. A relaxation stops, often at its first step in the second functional, once it is predicted to gain under 4 meV more in the first or 8 meV in the second, and that gain is counted. One that runs out of steps may have up to 50 meV left. The size correction (after Kumagai and Oba) uses a static permittivity of 5.3 to 11.5 by axis. Of three sites it is on the one that is lowest at a charge of 0, by 0.01 and 0.03 eV in PBEsol. Its other charges were started only there, and on another site its levels may differ.", "An electron that might trap itself beside it wasn't sought. Only the nearest neighbours are listed, so longer bonds may be left out.", "The remaining notes are on the crystal's structure and ground state.", "The gap in r²SCAN+rVV10 is typically 20 to 30% too narrow, by our tests."], "caution": "Some of these results are doubtful; see the notes after them.", "values": {"host_band_gap_eV": 1.91, "stable_charges": [0, -1], "transition_levels": [{"charges": "0/-1", "above_valence_band_eV": 1.45, "below_conduction_band_eV": 0.46}]}, "structure": {"cell": {"a": 5.784, "b": 10.016, "c": 6.705, "beta": 106.22}, "sites": [["Pt", "2a", 0, 0, 0], ["P", "4c", 0.0548, 0.6667, 0.1679], ["S", "4c", 0.2378, 0.8411, 0.2447], ["S", "4c", 0.2372, 0.1596, 0.2427], ["S", "4c", 0.2398, -0.0002, 0.7568]], "relaxed_in": "r²SCAN+rVV10", "starting_structure": "a calculated one from the Alexandria database"}, "ground_state": {"method": "r²SCAN+rVV10", "program": "our DFT code", "energy_above_hull_meV_per_atom": 8, "magnetic_order": "none"}, "notes_on_the_results": {"notes": ["VASP then ran HSE06 on two of the defect's structures and on the perfect cell, with the atoms held. Those are the states that were stable in r²SCAN or might become so, and the hybrid hasn't tested any other charge. The valence-band top is the perfect cell's highest level, moved by r²SCAN's step from its k-point to the true top, and the gap of 1.9 eV is HSE06's by our DFT code. These values leave out spin–orbit coupling, which narrows the ground state's gap by 0.06 eV.", "As the Fermi level rises through the gap, the defect's charge goes from 0 to −1. (0/−1) lies 1.45 eV above the valence-band top and 0.46 eV below the conduction-band bottom. No positive state was found to be stable in the gap.", "Counting from the valence-band top, the study from r²SCAN+rVV10's energies, in the same gap, has (0/−1) at 1.49 eV.", "At a charge of 0, it has 1 P at 1.55 Å and 1 Pt at 2.24 Å, where S had 1 P at 2.03 Å and 1 Pt at 2.42 Å, and lies 0.4 Å off the site. At a charge of −1, with one unpaired electron and 79% of the atoms' spin on one Pt and one S, it has 1 P at 1.49 Å, where S had 1 P at 2.03 Å and 1 Pt at 2.42 Å (of which 1 Pt is now 3.02 Å away), and lies 0.6 Å off the site.", "At a charge of 0, HSE06 leaves a force of 0.7 eV/Å, net of any in the perfect cell, on an atom, so that state might gain up to some tenths of an eV by relaxing."], "on_the_method": {"known_error": "This sort of defect wasn't checked systematically, but donors' levels deeper than 0.1 eV were 0.3 eV from measured ones on average, and anion vacancies' 0.5 eV."}}, "run_times": {"this_property": ["Our DFT code, r²SCAN single point, 2 runs (9 atoms): 7 s (48 k-points) and 19 s (192 k-points) on 4 vCPUs (AMD EPYC).", "Our DFT code, r²SCAN single point with band energies, 3 runs (9 atoms, 48 k-points): from 9 s (bands at 10 k-points) to 23 s (bands at 120 k-points) on 4 vCPUs (AMD EPYC), summing to 44 s.", "Our DFT code, HSE06 single point with band energies (9 atoms, 100 k-points, bands at 8 k-points): 1.9 min on 16 vCPUs (Intel Xeon).", "Our DFT code, r²SCAN single point with band energies (9 atoms, 100 k-points, bands at 4 k-points): 11 s on 4 vCPUs (Intel Xeon).", "Our DFT code, r²SCAN DFPT Γ-point phonons, permittivity and Born charges with their ground state (9 atoms, 108 k-points, further k-points of its own for the field's response): 54 s on 16 vCPUs (Intel Xeon).", "pydefect, finite-size charge corrections, 16 runs: 2 to 4 s each on 4 vCPUs, summing to 44 s.", "Its runs, timed or not, include those on the perfect crystal, and the semilocal search for the defect's structures."]}}